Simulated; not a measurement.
{"material": "amorphous Lu₀.₈Si₀.₂O₁.₆ on GaAs", "family": "amorphous insulators on silicon, germanium and other cubic channels", "design": {"channel": "GaAs", "host": "Lu", "guest": "Si", "share": 0.2, "nitrogen": 0}, "what": "one periodic stack of amorphous Lu₀.₈Si₀.₂O₁.₆ and GaAs(001), with two interfaces", "formula": "Ga48Lu40As40O92Si10", "method": "A stack is periodic, with two abrupt interfaces on GaAs(001), and has no native oxide, interlayer, hydrogen or fixed charge. Both of the channel's faces end in Ga. The insulator has just enough extra anions to take the electrons of the faces' cut bonds. The insulator was melted and quenched between the faces by the learned potential PET-MAD, with every mass set to 25 u, under restraints that keep the channel whole, its back bonds free of anions, the anions apart and the film unpolarised. Then r²SCAN relaxed it for up to about eight steps at one k-point, with the channel's inner planes held, and lined up the two sides by the potentials at their atoms. The insulator's edges are medians over 6 cells of the glass alone, which PET-MAD quenched and r²SCAN relaxed. They are from PBE0 with 1/ε∞ of exact exchange, in one snapshot of PET-MAD's zero-point and 300 K vibrations. The channel's edges are HSE06's at r²SCAN's lattice, with the valence edge raised as spin–orbit coupling raises r²SCAN's. The code is our DFT code, but for the channel's lattice and spin–orbit shift and the glass's ε∞, which are VASP's.", "check_against_measurements": {"summary": "This method failed its check, against internal photoemission from one group on 12 channels and photoemission from seven groups on silicon. Between channels, a change in the insulator's conduction edge over the channel's valence edge was 0.68 eV off (root mean square), where 0.5 was allowed and predicting no change gives 0.70. A change of insulator was 0.69 eV off for electrons, against 0.64, and 0.87 for holes, against 0.92. Without silica, both were about twice as far off as predicting no change. Against internal photoemission, the conduction edges of insulators other than silica lay 0.5 eV too low on silicon, on average, and 0.5 eV too high on germanium. Barriers for holes were 0.7 eV too high on average, and Al₂O₃'s and HfO₂'s on silicon 0.9 to 2.3 eV too high. Nine of the alloy channels weren't compared, SiGe among them. The channel's gap, which the barrier for electrons subtracts, is unchecked, as are the density, the permittivity and the bonds.", "properties": {}}, "caveats": ["The potential feels no long-range field, and it sets where the ions near the interface end up, and so the interface's dipole. Melting eight pairs again in r²SCAN moved their mean barriers by up to 0.7 eV, and the standard errors leave that out.", "A stack has a gap if r²SCAN gives it over 0.3 eV at its one k-point. The others are averaged in, and the mean is unsound if they are the majority.", "By our own rule, a cell is partly crystallised if its cations' strongest Bragg peak is over half a perfect crystal's. Glassy ones have 0.15 to 0.4 of it, and some lie between.", "The hybrid's gaps of these glasses can miss those of real films by about 2 eV either way. Silica's is 9.9 eV against a measured 8.9 (Afanas'ev and Stesmans, 2000)."], "this_stack": {"electron_barrier_ev": 2.417, "hole_barrier_ev": 2.445, "r2scan_gap_at_one_k_point_ev": 1.875}, "mean_of_all_stacks": {"electron_barrier_ev": 2.01, "hole_barrier_ev": 2.85, "percent_with_a_gap": 100.0}, "partly_crystallised": false, "strongest_bragg_peak_of_the_cations": 0.159, "mean_atom_of_the_channel_faces": {"bonds_to_insulator_anions": 1.938, "bonds_to_insulator_cations": 0.0, "bonds_along_the_face": 0.0, "share_with_under_four_bonds": 0.062}, "largest_force_left_ev_angstrom": 0.149, "quench_ps": 14.1, "structure_from_learned_potential": {"lattice_angstrom": [[11.336, 0.0, 0.0], [0.0, 11.336, 0.0], [0.0, 0.0, 31.357]], "sites_fractional": [["Ga", 0.0057, 0.0325, 0.4618], ["Ga", 0.2391, 0.2315, 0.4449], ["Ga", 0.0162, 0.5138, 0.4469], ["Ga", 0.2315, 0.7421, 0.4516], ["Ga", 0.512, 0.0151, 0.4527], ["Ga", 0.7031, 0.2358, 0.4592], ["Ga", 0.4998, 0.5302, 0.4402], ["Ga", 0.7344, 0.7211, 0.4578], ["As", 0.1289, 0.3754, 0.4041], ["As", 0.3768, 0.1172, 0.404], ["As", 0.1111, 0.8841, 0.4131], ["As", 0.3638, 0.6426, 0.4012], ["As", 0.6147, 0.3728, 0.406], ["As", 0.8602, 0.1316, 0.4151], ["As", 0.6277, 0.8701, 0.4123], ["As", 0.8685, 0.6207, 0.4071], ["Ga", 0.9941, 0.2475, 0.3634], ["Ga", 0.2434, 0.9942, 0.3623], ["Ga", 0.996, 0.7507, 0.3638], ["Ga", 0.2505, 0.5005, 0.3593], ["Ga", 0.497, 0.2485, 0.3599], ["Ga", 0.7502, 0.9987, 0.365], ["Ga", 0.5044, 0.7583, 0.3609], ["Ga", 0.7482, 0.4948, 0.3615], ["As", 0.125, 0.125, 0.3163], ["As", 0.375, 0.375, 0.3163], ["As", 0.125, 0.625, 0.3163], ["As", 0.375, 0.875, 0.3163], ["As", 0.625, 0.125, 0.3163], ["As", 0.875, 0.375, 0.3163], ["As", 0.625, 0.625, 0.3163], ["As", 0.875, 0.875, 0.3163], ["Ga", 0.0, 0.0, 0.2712], ["Ga", 0.25, 0.25, 0.2712], ["Ga", 0.0, 0.5, 0.2712], ["Ga", 0.25, 0.75, 0.2712], ["Ga", 0.5, 0.0, 0.2712], ["Ga", 0.75, 0.25, 0.2712], ["Ga", 0.5, 0.5, 0.2712], ["Ga", 0.75, 0.75, 0.2712], ["As", 0.125, 0.375, 0.226], ["As", 0.375, 0.125, 0.226], ["As", 0.125, 0.875, 0.226], ["As", 0.375, 0.625, 0.226], ["As", 0.625, 0.375, 0.226], ["As", 0.875, 0.125, 0.226], ["As", 0.625, 0.875, 0.226], ["As", 0.875, 0.625, 0.226], ["Ga", 0.0, 0.25, 0.1808], ["Ga", 0.25, 0.0, 0.1808], ["Ga", 0.0, 0.75, 0.1808], ["Ga", 0.25, 0.5, 0.1808], ["Ga", 0.5, 0.25, 0.1808], ["Ga", 0.75, 0.0, 0.1808], ["Ga", 0.5, 0.75, 0.1808], ["Ga", 0.75, 0.5, 0.1808], ["As", 0.125, 0.125, 0.1356], ["As", 0.375, 0.375, 0.1356], ["As", 0.125, 0.625, 0.1356], ["As", 0.375, 0.875, 0.1356], ["As", 0.625, 0.125, 0.1356], ["As", 0.875, 0.375, 0.1356], ["As", 0.625, 0.625, 0.1356], ["As", 0.875, 0.875, 0.1356], ["Ga", 0.9996, 0.9991, 0.0898], ["Ga", 0.2527, 0.2479, 0.0882], ["Ga", 0.0085, 0.492, 0.0933], ["Ga", 0.2516, 0.7516, 0.0904], ["Ga", 0.4907, 0.008, 0.0904], ["Ga", 0.7439, 0.2564, 0.0896], ["Ga", 0.4968, 0.5009, 0.0896], ["Ga", 0.7559, 0.7488, 0.0922], ["As", 0.1449, 0.3913, 0.0431], ["As", 0.3648, 0.1185, 0.0371], ["As", 0.1218, 0.8662, 0.0446], ["As", 0.3821, 0.6379, 0.043], ["As", 0.6083, 0.3709, 0.0429], ["As", 0.8754, 0.1317, 0.0448], ["As", 0.6348, 0.894, 0.0518], ["As", 0.8791, 0.6107, 0.0521], ["Ga", 0.0072, 0.267, 0.0087], ["Ga", 0.2317, 0.9829, 0.9929], ["Ga", 0.0184, 0.7087, 0.0061], ["Ga", 0.257, 0.5372, 0.9912], ["Ga", 0.4998, 0.233, 0.9902], ["Ga", 0.7192, 0.0311, 0.0003], ["Ga", 0.5391, 0.7537, 0.0075], ["Ga", 0.7302, 0.518, 0.0079], ["Lu", 0.2848, 0.3454, 0.9001], ["O", 0.9829, 0.0321, 0.5235], ["O", 0.6335, 0.145, 0.9724], ["O", 0.5173, 0.7775, 0.8153], ["O", 0.4286, 0.9802, 0.5032], ["Si", 0.4317, 0.8482, 0.9227], ["O", 0.3059, 0.263, 0.4997], ["O", 0.9471, 0.8669, 0.5908], ["O", 0.1663, 0.7731, 0.8846], ["O", 0.3035, 0.1676, 0.583], ["O", 0.0574, 0.6405, 0.573], ["Lu", 0.6382, 0.2324, 0.9069], ["Lu", 0.481, 0.142, 0.5449], ["O", 0.6497, 0.3941, 0.6796], ["O", 0.2227, 0.8266, 0.7501], ["O", 0.687, 0.8049, 0.5865], ["O", 0.9686, 0.831, 0.8135], ["O", 0.9923, 0.2526, 0.9526], ["Lu", 0.8165, 0.0123, 0.7245], ["O", 0.0737, 0.0583, 0.6009], ["Lu", 0.1816, 0.9711, 0.8952], ["O", 0.5732, 0.6156, 0.6589], ["O", 0.5488, 0.5951, 0.7573], ["O", 0.3914, 0.4531, 0.8589], ["O", 0.8758, 0.7702, 0.8845], ["O", 0.6178, 0.6074, 0.4719], ["O", 0.9497, 0.097, 0.6845], ["Lu", 0.816, 0.1423, 0.8245], ["O", 0.85, 0.0765, 0.5931], ["O", 0.4211, 0.4752, 0.4894], ["Lu", 0.3186, 0.2425, 0.7173], ["Si", 0.3345, 0.8945, 0.5286], ["O", 0.683, 0.0557, 0.7712], ["O", 0.0018, 0.4455, 0.5009], ["Lu", 0.2961, 0.1151, 0.8138], ["O", 0.705, 0.7698, 0.761], ["O", 0.8186, 0.6191, 0.71], ["O", 0.668, 0.6259, 0.9076], ["O", 0.0534, 0.2909, 0.5782], ["O", 0.9906, 0.9834, 0.878], ["O", 0.6199, 0.1513, 0.8467], ["Lu", 0.9039, 0.7034, 0.7665], ["O", 0.2925, 0.6386, 0.7958], ["O", 0.0163, 0.6891, 0.6684], ["O", 0.2759, 0.4321, 0.5551], ["Lu", 0.1311, 0.4745, 0.7081], ["Lu", 0.1509, 0.1516, 0.5392], ["O", 0.5928, 0.1321, 0.4828], ["Lu", 0.0861, 0.9451, 0.7764], ["O", 0.8016, 0.328, 0.6082], ["O", 0.9417, 0.0794, 0.7768], ["O", 0.3555, 0.6921, 0.6366], ["Lu", 0.7586, 0.774, 0.9395], ["O", 0.2692, 0.6414, 0.7099], ["Lu", 0.8449, 0.7152, 0.5646], ["O", 0.651, 0.4128, 0.889], ["O", 0.122, 0.4475, 0.8979], ["Lu", 0.1666, 0.6729, 0.626], ["O", 0.2211, 0.9731, 0.5412], ["O", 0.4535, 0.0341, 0.7876], ["Lu", 0.6743, 0.7487, 0.6871], ["O", 0.319, 0.429, 0.7287], ["Lu", 0.5232, 0.0041, 0.7134], ["O", 0.7808, 0.9551, 0.8455], ["Lu", 0.9411, 0.2177, 0.629], ["Si", 0.9192, 0.387, 0.785], ["O", 0.1218, 0.1452, 0.4713], ["Lu", 0.0438, 0.6448, 0.9086], ["O", 0.9286, 0.3122, 0.8292], ["O", 0.8789, 0.5184, 0.8907], ["O", 0.3984, 0.3287, 0.6529], ["O", 0.797, 0.958, 0.9562], ["O", 0.5542, 0.5541, 0.5787], ["Lu", 0.2708, 0.9962, 0.6137], ["O", 0.4063, 0.7159, 0.9028], ["Lu", 0.03, 0.2028, 0.7339], ["Lu", 0.9645, 0.353, 0.8944], ["O", 0.962, 0.4632, 0.6734], ["O", 0.8206, 0.7635, 0.502], ["O", 0.3739, 0.2708, 0.7881], ["Lu", 0.4001, 0.5237, 0.6722], ["Si", 0.5648, 0.7333, 0.7695], ["O", 0.8303, 0.3048, 0.7555], ["Lu", 0.5856, 0.9597, 0.8288], ["O", 0.8602, 0.5172, 0.7863], ["O", 0.8287, 0.1907, 0.894], ["Si", 0.9601, 0.0002, 0.5738], ["O", 0.5506, 0.8708, 0.6554], ["Lu", 0.575, 0.2359, 0.656], ["O", 0.1338, 0.6199, 0.4681], ["Lu", 0.4151, 0.4621, 0.7898], ["Si", 0.2135, 0.6839, 0.7555], ["Lu", 0.3203, 0.779, 0.8416], ["O", 0.8205, 0.6261, 0.6308], ["O", 0.1107, 0.0281, 0.9567], ["O", 0.5446, 0.8364, 0.9544], ["O", 0.2218, 0.9436, 0.8277], ["Si", 0.9086, 0.5937, 0.6695], ["O", 0.4999, 0.8105, 0.7315], ["Si", 0.9026, 0.8825, 0.8554], ["Lu", 0.6928, 0.4919, 0.6211], ["O", 0.1789, 0.8572, 0.6483], ["Lu", 0.2347, 0.3284, 0.6172], ["O", 0.4631, 0.2756, 0.9351], ["O", 0.9284, 0.7221, 0.9589], ["O", 0.7818, 0.5263, 0.5543], ["O", 0.5886, 0.3853, 0.7841], ["Lu", 0.8782, 0.3709, 0.5461], ["O", 0.0477, 0.378, 0.7611], ["O", 0.5723, 0.1142, 0.5997], ["O", 0.7389, 0.3276, 0.5052], ["O", 0.6758, 0.0814, 0.6801], ["O", 0.4463, 0.9278, 0.8796], ["O", 0.4984, 0.1912, 0.7165], ["Lu", 0.6185, 0.4792, 0.5229], ["O", 0.1851, 0.1193, 0.757], ["O", 0.2395, 0.1653, 0.8766], ["O", 0.2164, 0.4986, 0.6449], ["Lu", 0.9318, 0.0746, 0.9347], ["O", 0.356, 0.0111, 0.6779], ["O", 0.492, 0.3284, 0.5445], ["O", 0.6655, 0.6617, 0.9919], ["Lu", 0.5168, 0.7319, 0.6016], ["Lu", 0.4848, 0.5409, 0.9061], ["O", 0.1279, 0.6211, 0.9738], ["O", 0.7716, 0.4503, 0.9572], ["O", 0.3475, 0.48, 0.9485], ["Lu", 0.1384, 0.5421, 0.5286], ["Lu", 0.5547, 0.2064, 0.7826], ["O", 0.3928, 0.8744, 0.576], ["Lu", 0.6912, 0.9726, 0.6201], ["O", 0.7997, 0.8823, 0.6708], ["O", 0.0812, 0.6297, 0.7559], ["Lu", 0.3383, 0.8196, 0.6889], ["Si", 0.7457, 0.5057, 0.9094], ["O", 0.3176, 0.9076, 0.9478], ["O", 0.3042, 0.774, 0.5034], ["Lu", 0.7045, 0.4598, 0.7405], ["Lu", 0.9914, 0.8867, 0.6628], ["O", 0.1464, 0.2781, 0.6806], ["Si", 0.3723, 0.377, 0.5222], ["O", 0.9627, 0.8688, 0.7305]]}, "structure_after_r2scan": {"lattice_angstrom": [[11.336, 0.0, 0.0], [0.0, 11.336, 0.0], [0.0, 0.0, 31.357]], "sites_fractional": [["Ga", 0.0102, 0.031, 0.4614], ["Ga", 0.2408, 0.2316, 0.4437], ["Ga", 0.0222, 0.5156, 0.4474], ["Ga", 0.2366, 0.7479, 0.4463], ["Ga", 0.5194, 0.0137, 0.4521], ["Ga", 0.7128, 0.2356, 0.4582], ["Ga", 0.4943, 0.5313, 0.4415], ["Ga", 0.7345, 0.7195, 0.4558], ["As", 0.1302, 0.3755, 0.4035], ["As", 0.3795, 0.1155, 0.4044], ["As", 0.1117, 0.888, 0.4108], ["As", 0.3687, 0.6437, 0.3985], ["As", 0.6127, 0.3736, 0.4076], ["As", 0.8645, 0.1296, 0.4139], ["As", 0.6306, 0.8698, 0.4108], ["As", 0.8701, 0.6172, 0.407], ["Ga", 0.9953, 0.2474, 0.3634], ["Ga", 0.2452, 0.996, 0.3618], ["Ga", 0.9959, 0.7496, 0.3638], ["Ga", 0.2512, 0.5008, 0.3591], ["Ga", 0.4975, 0.2487, 0.3606], ["Ga", 0.752, 0.9993, 0.3643], ["Ga", 0.5081, 0.7603, 0.3598], ["Ga", 0.7467, 0.4937, 0.3622], ["As", 0.125, 0.125, 0.3163], ["As", 0.375, 0.375, 0.3163], ["As", 0.125, 0.625, 0.3163], ["As", 0.375, 0.875, 0.3163], ["As", 0.625, 0.125, 0.3163], ["As", 0.875, 0.375, 0.3163], ["As", 0.625, 0.625, 0.3163], ["As", 0.875, 0.875, 0.3163], ["Ga", 0.0, 0.0, 0.2712], ["Ga", 0.25, 0.25, 0.2712], ["Ga", 0.0, 0.5, 0.2712], ["Ga", 0.25, 0.75, 0.2712], ["Ga", 0.5, 0.0, 0.2712], ["Ga", 0.75, 0.25, 0.2712], ["Ga", 0.5, 0.5, 0.2712], ["Ga", 0.75, 0.75, 0.2712], ["As", 0.125, 0.375, 0.226], ["As", 0.375, 0.125, 0.226], ["As", 0.125, 0.875, 0.226], ["As", 0.375, 0.625, 0.226], ["As", 0.625, 0.375, 0.226], ["As", 0.875, 0.125, 0.226], ["As", 0.625, 0.875, 0.226], ["As", 0.875, 0.625, 0.226], ["Ga", 0.0, 0.25, 0.1808], ["Ga", 0.25, 0.0, 0.1808], ["Ga", 0.0, 0.75, 0.1808], ["Ga", 0.25, 0.5, 0.1808], ["Ga", 0.5, 0.25, 0.1808], ["Ga", 0.75, 0.0, 0.1808], ["Ga", 0.5, 0.75, 0.1808], ["Ga", 0.75, 0.5, 0.1808], ["As", 0.125, 0.125, 0.1356], ["As", 0.375, 0.375, 0.1356], ["As", 0.125, 0.625, 0.1356], ["As", 0.375, 0.875, 0.1356], ["As", 0.625, 0.125, 0.1356], ["As", 0.875, 0.375, 0.1356], ["As", 0.625, 0.625, 0.1356], ["As", 0.875, 0.875, 0.1356], ["Ga", 0.0015, 0.9974, 0.0894], ["Ga", 0.2545, 0.245, 0.0876], ["Ga", 0.0102, 0.49, 0.0932], ["Ga", 0.2532, 0.7496, 0.0903], ["Ga", 0.492, 0.0062, 0.0899], ["Ga", 0.7449, 0.2546, 0.0893], ["Ga", 0.4987, 0.4983, 0.089], ["Ga", 0.7559, 0.7485, 0.0924], ["As", 0.1452, 0.3877, 0.0426], ["As", 0.3653, 0.113, 0.0361], ["As", 0.1224, 0.8619, 0.0442], ["As", 0.3834, 0.6348, 0.0429], ["As", 0.6091, 0.3657, 0.0418], ["As", 0.8753, 0.1285, 0.0444], ["As", 0.6351, 0.8903, 0.0512], ["As", 0.8794, 0.6098, 0.0532], ["Ga", 0.0079, 0.262, 0.0074], ["Ga", 0.2353, 0.9721, 0.9913], ["Ga", 0.0213, 0.7013, 0.0066], ["Ga", 0.2589, 0.5293, 0.9917], ["Ga", 0.5026, 0.2242, 0.9889], ["Ga", 0.723, 0.0246, 0.9998], ["Ga", 0.5407, 0.7481, 0.007], ["Ga", 0.7349, 0.5133, 0.0087], ["Lu", 0.2883, 0.3307, 0.9019], ["O", 0.9934, 0.0255, 0.5222], ["O", 0.6364, 0.1369, 0.9712], ["O", 0.5101, 0.755, 0.811], ["O", 0.4456, 0.9707, 0.5035], ["Si", 0.4385, 0.8393, 0.9212], ["O", 0.3105, 0.2587, 0.4983], ["O", 0.9574, 0.8605, 0.5891], ["O", 0.1667, 0.7603, 0.885], ["O", 0.3195, 0.1617, 0.5813], ["O", 0.0986, 0.6429, 0.5684], ["Lu", 0.6402, 0.214, 0.9047], ["Lu", 0.4919, 0.1412, 0.5428], ["O", 0.6656, 0.3895, 0.6806], ["O", 0.219, 0.8081, 0.7512], ["O", 0.6935, 0.8038, 0.5827], ["O", 0.9697, 0.8111, 0.8131], ["O", 0.9993, 0.2404, 0.9516], ["Lu", 0.8283, 0.0056, 0.7216], ["O", 0.0903, 0.0484, 0.5986], ["Lu", 0.1848, 0.9607, 0.8942], ["O", 0.5899, 0.6059, 0.6593], ["O", 0.4993, 0.5793, 0.7473], ["O", 0.3918, 0.4403, 0.8611], ["O", 0.8808, 0.7574, 0.8858], ["O", 0.6165, 0.6069, 0.4715], ["O", 0.9654, 0.0841, 0.6813], ["Lu", 0.8279, 0.1261, 0.8245], ["O", 0.865, 0.0718, 0.5922], ["O", 0.3924, 0.4839, 0.4862], ["Lu", 0.3332, 0.2256, 0.7163], ["Si", 0.3447, 0.8856, 0.5263], ["O", 0.6858, 0.0173, 0.7656], ["O", 0.032, 0.4523, 0.5018], ["Lu", 0.3113, 0.0982, 0.8131], ["O", 0.692, 0.6954, 0.7578], ["O", 0.8389, 0.6101, 0.7061], ["O", 0.6729, 0.6145, 0.9075], ["O", 0.0646, 0.2807, 0.5773], ["O", 0.9912, 0.9722, 0.8753], ["O", 0.6308, 0.1346, 0.8431], ["Lu", 0.907, 0.6798, 0.7657], ["O", 0.2832, 0.6205, 0.797], ["O", 0.0301, 0.6819, 0.6641], ["O", 0.2895, 0.4238, 0.5562], ["Lu", 0.1304, 0.455, 0.7051], ["Lu", 0.1628, 0.1475, 0.5377], ["O", 0.6029, 0.1305, 0.4809], ["Lu", 0.0879, 0.9282, 0.7781], ["O", 0.8114, 0.3242, 0.6049], ["O", 0.9522, 0.068, 0.7743], ["O", 0.3727, 0.6861, 0.6415], ["Lu", 0.7607, 0.7637, 0.9404], ["O", 0.2667, 0.6286, 0.71], ["Lu", 0.8492, 0.7173, 0.5615], ["O", 0.6553, 0.3982, 0.8939], ["O", 0.1253, 0.4368, 0.8995], ["Lu", 0.1858, 0.6632, 0.6254], ["O", 0.2353, 0.9703, 0.5375], ["O", 0.4648, 0.0251, 0.7841], ["Lu", 0.689, 0.7423, 0.6852], ["O", 0.3079, 0.4094, 0.7301], ["Lu", 0.5397, 0.9964, 0.7115], ["O", 0.7832, 0.9359, 0.8433], ["Lu", 0.9516, 0.2165, 0.6277], ["Si", 0.8962, 0.3572, 0.783], ["O", 0.1237, 0.1455, 0.4697], ["Lu", 0.0456, 0.633, 0.9097], ["O", 0.9428, 0.2975, 0.8273], ["O", 0.8812, 0.5045, 0.888], ["O", 0.4125, 0.3235, 0.6541], ["O", 0.8003, 0.9489, 0.9561], ["O", 0.5711, 0.5501, 0.5767], ["Lu", 0.2821, 0.9876, 0.6118], ["O", 0.4117, 0.705, 0.903], ["Lu", 0.0535, 0.1777, 0.7299], ["Lu", 0.969, 0.3411, 0.8929], ["O", 0.9744, 0.4561, 0.6627], ["O", 0.8236, 0.7647, 0.4988], ["O", 0.3858, 0.2543, 0.7868], ["Lu", 0.4098, 0.5185, 0.6783], ["Si", 0.5473, 0.7075, 0.7645], ["O", 0.786, 0.2661, 0.7706], ["Lu", 0.59, 0.9425, 0.824], ["O", 0.8466, 0.4919, 0.7822], ["O", 0.8326, 0.1795, 0.8933], ["Si", 0.9737, 0.9943, 0.5728], ["O", 0.5687, 0.8666, 0.6534], ["Lu", 0.5909, 0.233, 0.6555], ["O", 0.1361, 0.6287, 0.461], ["Lu", 0.4015, 0.4446, 0.7913], ["Si", 0.2093, 0.6646, 0.7555], ["Lu", 0.3186, 0.7595, 0.8423], ["O", 0.8299, 0.6269, 0.6274], ["O", 0.1129, 0.0154, 0.9556], ["O", 0.5504, 0.8297, 0.9535], ["O", 0.2293, 0.9276, 0.8275], ["Si", 0.9224, 0.5876, 0.6642], ["O", 0.5089, 0.8046, 0.7287], ["Si", 0.9047, 0.8659, 0.8549], ["Lu", 0.7063, 0.4867, 0.6202], ["O", 0.1907, 0.8514, 0.6475], ["Lu", 0.2506, 0.322, 0.6166], ["O", 0.4625, 0.2598, 0.9334], ["O", 0.9294, 0.7103, 0.96], ["O", 0.7999, 0.5267, 0.5514], ["O", 0.5791, 0.3917, 0.7843], ["Lu", 0.9027, 0.3742, 0.5442], ["O", 0.0062, 0.3497, 0.7487], ["O", 0.5841, 0.1147, 0.5974], ["O", 0.7641, 0.3283, 0.5019], ["O", 0.6916, 0.0794, 0.6773], ["O", 0.4562, 0.9145, 0.8773], ["O", 0.5151, 0.1847, 0.7155], ["Lu", 0.6401, 0.4774, 0.5208], ["O", 0.2022, 0.0984, 0.7561], ["O", 0.2447, 0.1507, 0.8759], ["O", 0.2299, 0.4886, 0.6458], ["Lu", 0.9355, 0.0631, 0.9341], ["O", 0.3657, 0.0051, 0.6769], ["O", 0.5064, 0.33, 0.5343], ["O", 0.6651, 0.6535, 0.9918], ["Lu", 0.5273, 0.7259, 0.6022], ["Lu", 0.4891, 0.528, 0.9079], ["O", 0.1326, 0.6169, 0.9742], ["O", 0.789, 0.4514, 0.9586], ["O", 0.3518, 0.468, 0.9504], ["Lu", 0.1807, 0.5568, 0.5217], ["Lu", 0.5786, 0.2064, 0.7802], ["O", 0.3956, 0.8553, 0.5741], ["Lu", 0.7027, 0.9705, 0.6175], ["O", 0.8109, 0.8772, 0.6683], ["O", 0.0788, 0.6052, 0.7551], ["Lu", 0.3362, 0.8154, 0.6916], ["Si", 0.752, 0.4953, 0.9105], ["O", 0.3238, 0.9009, 0.9456], ["O", 0.3098, 0.7683, 0.4992], ["Lu", 0.6848, 0.4789, 0.7406], ["Lu", 0.0021, 0.8763, 0.6614], ["O", 0.1577, 0.2635, 0.6781], ["Si", 0.3773, 0.3749, 0.5193], ["O", 0.9657, 0.8528, 0.7301]]}, "definitions": "The barrier for holes is the channel's valence edge less the insulator's, and that for electrons is the insulator's conduction edge less the channel's. By our own rule, the glass's valence edge passes over one filled level for every 20 anions, which in oxides usually puts it 0.2 to 0.7 eV under the highest, and with nitrogen can put it further. Its conduction edge passes over up to as many empty levels that are spread over fewer than ten atoms.", "run_times": ["r²SCAN and HSE06 on the channel's crystal in our DFT code (8 atoms): 46 s on 16 vCPUs (Intel Xeon).", "melt, quench and vibrations of the glass with PET-MAD, 6 runs (104 atoms): 1,004 to 2,505 s each on 4 vCPUs (AMD EPYC, Intel Xeon).", "r²SCAN relaxation of the glass in our DFT code, 6 runs (104 atoms): 158 to 762 s each on 16 vCPUs (AMD EPYC, Intel Xeon).", "levels of the glass in our DFT code, once with HSE06 and twice with dielectric-dependent PBE0, 6 runs (104 atoms): 435 to 1,070 s each on 16 vCPUs (AMD EPYC, Intel Xeon).", "melt and quench of the insulator on the channel with PET-MAD, 10 runs (230 atoms): 577 to 2,145 s each on 16 vCPUs (AMD EPYC, Intel Xeon).", "r²SCAN relaxation of the stack in our DFT code, 10 runs (230 atoms): 329 to 894 s each on 16 vCPUs (AMD EPYC, Intel Xeon)."]}